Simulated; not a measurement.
{"formula": "Ag2HgSnTeSe3", "space_group": "Cm", "property": "lattice thermal conductivity", "of": {"temperature_K": 300}, "method": {"name": "the phonons' Boltzmann equation by relaxation times, with three-phonon and isotope scattering but none by electrons, and wave-like tunnelling between branches, on forces from r²SCAN+rVV10", "program": "The DFT code and phono3py 4.13, with our own scripts for the force constants", "known_error": "In our tests near 300 K, some in PBEsol, crystals that were too anharmonic for this method or had imaginary modes came out at 0.3 to 4 times the measured value."}, "notes": ["Te and Se are ordered here on sites with like surroundings, over which a real sample may mix them at random. The conductivity is the ordered model's. Scattering by disorder is left out, so the disordered alloy's may be several times lower, above all where it mixes unlike masses.", "An element's sites are numbered in the order in which the structure lists them.", "The supercells' electrons are smeared by 0.2 eV, which weakens any anomaly that comes from the Fermi surface.", "Wavevectors q are in the reciprocal axes of the conventional cell.", "The values leave out spin–orbit coupling.", "The remaining notes are on the crystal's structure and ground state.", "r²SCAN+rVV10 puts Cu's and Ag's filled d levels too high, so such a compound's gap is typically 0.6 to 1.1 eV too narrow, and can close."], "caution": "Some of these results are doubtful; see the notes after them.", "values": {"conductivity_W_per_m_K": null}, "structure": {"cell": {"a": 8.707, "b": 8.533, "c": 7.527, "beta": 124.39}, "sites": [["Ag", "4b", 0, 0.227, 0], ["Hg", "2a", 0.4573, 0, 0.4825], ["Sn", "2a", 0.9608, 0, 0.482], ["Te", "2a", 0.3457, 0, 0.7621], ["Se", "2a", 0.8391, 0, 0.7203], ["Se", "4b", 0.3599, 0.2592, 0.2341]], "relaxed_in": "r²SCAN+rVV10", "starting_structure": "a calculated one from the Open Quantum Materials Database"}, "ground_state": {"method": "r²SCAN+rVV10", "program": "dft", "energy_above_hull_meV_per_atom": 33, "magnetic_order": "none"}, "notes_on_the_results": {"notes": ["The conductivity isn't settled, since the fitted force constants give imaginary phonons, among them one of 2i cm⁻¹ at q = (0, 0, 1/2) (in the Brillouin zone of Cm), with 69% of its kinetic energy on Ag, 19% on Se (12% on Se2) and 11% on Te, which may be the fit's error or a real instability.", "With the imaginary modes simply left out, phono3py gives 0.35 W/(m K) at 300 K, as a mean over directions, with principal values from 0.33 to 0.37. That is by relaxation times and tunnelling, and without four-phonon scattering. It may be far off, and counts as no value. In our test in DFT, five real crystals with modes of up to 110i cm⁻¹ came out at 0.3 to 1.9 times their measured conductivities.", "In r²SCAN+rVV10 the crystal has no gap, or one of under 0.1 eV. Heat that electrons carry, which is most of a good metal's, is left out, and so is their scattering of phonons. In our test, InAs, InSb and black phosphorus, whose calculated gaps are under 0.1 eV, came within 13% of their measured conductivities. Cu, TiC and θ-TaN came within 15% of the lattice's part in published calculations that have that scattering, but W was 4 times as high. Al was about 2 to 3.5 times as high as published even without it. TiN, HfN, TaC and NbC, which were checked for their high values, were 4 to 9 times as high as published lattice parts.", "Its harmonic spectrum, by frozen waves, leaves it unsettled whether any mode is imaginary. The lowest came out at 7i cm⁻¹ at q = (0, 0, 1/2)."]}, "run_times": {"this_property": ["Drawing of randomly displaced supercells: 1 s on 4 vCPUs (AMD EPYC).", "r²SCAN+rVV10 single point, 182 runs: from 17 s (24 atoms, 32 k-points) to 2.0 min (40 atoms, 60 k-points) on 16 vCPUs (AMD EPYC), summing to 1.7 h.", "phono3py, harmonic phonons, after a fit of force constants to given forces (8 atoms, 1,458 q-points): 76 s on 16 vCPUs (AMD EPYC).", "phono3py, phonon Boltzmann transport by relaxation times with three-phonon scattering, after a fit of force constants to given forces (8 atoms, 1,458 q-points): 3.7 min on 16 vCPUs (AMD EPYC).", "Together these used 29 vCPU-hours."]}}